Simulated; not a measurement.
{"formula": "Sr2Ni2Ge", "space_group": "R-3m", "property": "orbital make-up of the electronic states", "method": {"name": "r²SCAN+rVV10, with Löwdin's projections of the states", "program": "our DFT code", "known_error": "In our tests on 61 crystals, our DFT code and VASP agreed within 0.05 eV on a centre and 1 point on a share nine times in ten, but another choice of orbitals often changes a share by 10 to 60% of itself, and typically moves a centre by 0.1 eV, or by 0.3 for an early metal's d and 0.7 for a metal's p."}, "notes": ["Our DFT code projects the states on free atoms' orbitals, made orthogonal by Löwdin's method, and our own script averages over energy, so counts and shares are approximate.", "A shell's centre is the mean energy of the middle 80% of its filled states, over all its element's atoms, and its marks are the means around their 10% and 90% points. Its count includes its share of the bonds, so a formally empty shell has one too.", "Energies are from the Fermi level, and states are counted down to −12 eV, or −17 for Ge 4s and Ge 4p. A shell may have gaps between its marks, so its centre is a mean and needn't be a level. Weight in a distant band can pull a mark far out, and the centre too.", "Densities of states are of both spins, and are converged to about 5%, except beside narrow peaks and in dips. Those at the Fermi level are averaged over about 0.1 eV, so beside a steep edge they take in its tail.", "The rest of the states lies in shells that aren't named, such as most elements' outer s, or in no orbital, as between the atoms. Most metals' empty p shells aren't projected on, so their neighbours' counts and shares take in part of that weight.", "The empty d shell of Sr is projected on for the shares, and not for the counts.", "The d shell of Sr is wide enough to take in part of the neighbours' states, so its weight at the Fermi level can be too high."], "values": {"filled_shells": {"Ni 3d": {"electrons_per_atom": 9.0, "centre_eV": -1.93, "lower_mark_eV": -3.4, "upper_mark_eV": -0.9}, "Ge 4s": {"electrons_per_atom": 1.5, "centre_eV": -9.46, "lower_mark_eV": -10.4, "upper_mark_eV": -5.2}, "Ge 4p": {"electrons_per_atom": 3.6, "centre_eV": -3.53, "lower_mark_eV": -5.5, "upper_mark_eV": -0.8}}, "states_at_the_fermi_level_per_eV_per_atom": 0.6, "mean_states_per_eV_per_atom_in_ranges_from_the_fermi_level": {"−1.5 to 0 eV": 1.14, "−0.3 to 0 eV": 0.67, "0 to 0.3 eV": 0.61, "0 to 1.5 eV": 0.69}, "shares_at_the_fermi_level_percent": {"Sr 4d": 36, "Ni 3d": 34, "Ge 4p": 12, "Ge 4s": 1, "the rest": 18}, "states_at_the_fermi_level_per_eV_per_atom_of_its_element": {"Sr 4d": 0.54, "Ni 3d": 0.51, "Ge 4s": 0.023, "Ge 4p": 0.36}}, "structure": {"cell": {"a": 4.096, "c": 27.007}, "sites": [["Sr", "6c", 0, 0, 0.4257], ["Ni", "6c", 0, 0, 0.3184], ["Ge", "3a", 0, 0, 0]], "relaxed_in": "r²SCAN+rVV10", "starting_structure": "a calculated one from the Alexandria database"}, "ground_state": {"method": "r²SCAN+rVV10", "program": "our DFT code", "energy_above_hull_meV_per_atom": null, "magnetic_order": "antiferromagnetic"}, "notes_on_the_results": {"notes": ["Within 1.5 eV of the Fermi level the density of states, per eV and atom and averaged over about 0.1 eV, is highest (2.91) at −1.15 eV. It stays above half of that from −1.33 to −0.98 eV. Within 1.5 eV of the Fermi level it is lowest (0.46) at the upper end of that range.", "The remaining notes are on the crystal's structure and ground state.", "The spin density's absolute value adds up to 0.45 μB per formula unit, and the moments within atomic spheres, without their signs, to 0.04. Before it's relaxed, this state lies 2.5 meV per atom below the one without spin, and 2.2 on a finer k-mesh. DFT often gives a metal weak moments that the real one lacks, so this one's may not be real.", "The energy above the hull has no value, since the competing phases weren't searched for spins that no one atom holds, which could lower them too. The crystal's state without spin lies at least 90 meV per atom above the hull, by our list of measured and predicted phases in the same method, and perhaps much more."]}, "run_times": {"this_property": ["Our DFT code, r²SCAN+rVV10 single point with density of states, 2 runs (10 atoms, 405 k-points, 2,890-point k-mesh for the density of states, spin-polarised): 6.0 to 6.6 min each on 16 vCPUs (Intel Xeon).", "Of these, the runs added for the analysis of the shells (methods run: r²SCAN+rVV10) used 1.8 vCPU-hours.", "Of these, the runs added for the analysis of the Fermi level (methods run: r²SCAN+rVV10) used 97 vCPU-minutes.", "A calculation may also rest on runs that weren't added for it."]}}